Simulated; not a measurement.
{"formula": "Y3Cu4Ge4", "space_group": "Immm", "property": "dilute substitutional solute", "of": {"solute": "Co"}, "method": {"name": "r²SCAN supercell, relaxed in a fixed cell and corrected for its strain", "program": "dft", "known_error": "In pure non-magnetic metals, plain r²SCAN missed 22 measured heats of solution by 0.13 eV on average and up to 0.5, 32 changes of volume by 0.6 Å³ and up to 3.8, with transition metals' the worst, and 18 bindings with a vacancy by 0.07 eV and up to 0.2, and all three heats at saturation were 0.3 to 0.7 eV too high; no compound was checked."}, "notes": ["One atom of Co took the place of one of Cu or Ge or Y in a supercell of 55 atoms that repeats every 9.9 Å, and the atoms were relaxed in the fixed cell. Each of five unlike sites was calculated.", "An element's sites are numbered in the order in which the structure lists them."], "caution": "Some of these results are doubtful; see the notes after them.", "structure": {"cell": {"a": 4.184, "b": 6.628, "c": 13.88}, "sites": [["Y", "2a", 0, 0, 0], ["Y", "4j", 0.5, 0, 0.3693], ["Cu", "8l", 0, 0.3119, 0.3314], ["Ge", "4h", 0, 0.1907, 0.5], ["Ge", "4i", 0, 0, 0.2169]], "relaxed_in": "r²SCAN", "starting_structure": "a calculated one from the Materials Project"}, "values": {"replaces": "Cu", "heat_of_solution_from_its_element_eV": 0.01, "chemical_potential_of_the_replaced_atom_for_that_heat_from_its_element_eV": -0.33, "heat_of_solution_at_saturation_eV": 0.23, "change_of_volume_Å3_per_solute_atom": -0.7, "solute_moment_μB": 1.7}, "ground_state": {"method": "r²SCAN", "program": "dft", "energy_above_hull_meV_per_atom": 0, "magnetic_order": "none"}, "notes_on_the_results": {"notes": ["Its heat of solution on Cu is 0.01 eV, counted from ferromagnetic fcc Co (space group Fm-3m, lower in r²SCAN than its usual form). That is for the growth of the host that favours the solute most, with a chemical potential, counted from the element at 0 K, of −0.33 eV for Cu, in equilibrium with solid Y₃Cu₂Ge₄ from Alexandria. The heat would be 1.79 eV on Ge2, 2.16 eV on Ge1, 2.22 eV on Y2 and 2.33 eV on Y1, in the growth that favours each. So those differences needn't be site preferences. The Co prefers the site of Cu to that of Y2 by 2.21 eV where the host is grown poorest in Cu, the site of Cu to that of Ge2 by 1.46 eV where it is poorest in Ge, and the site of Cu to that of Y2 by 2.23 eV where it is poorest in Y. At saturation the heat on Cu is 0.23 eV, with chemical potentials, counted from the elements at 0 K, of 0.00 eV for Co and −0.10 eV for Cu, in equilibrium with solid YCuGe (structure by analogy) and solid YCo₂Ge₂ from the Materials Project. That heat depends on how stable solid YCuGe really is, for which only a predicted structure was used. The higher the heat at saturation, the less dissolves. r²SCAN puts the magnetic metal Co too low in energy beside many of its compounds, so a heat that is counted from it may be some tenths of an eV too high, above all where the solute loses its moment.", "With the Co on Cu, relaxing moves the nearest atoms: 4 Ge by between 0.08 Å inwards and 0.04 Å outwards; 1 Cu by 0.02 Å inwards. The Co ends 0.19 Å off the site, and as nearest neighbours has 4 Ge at 2.47 to 2.52 Å, 1 Cu at 2.59 Å and 2 Y at 2.95 Å. By the cell's stress and the host's bulk modulus, each atom of Co would shrink the crystal by 0.7 Å³, or 4% of a mean atom's volume. The Co has a moment of 1.66 μB. A real solute's may fluctuate or be screened, which this calculation can't show, and its size and heat depend on it. The cell has a net moment of 1.81 μB, along the solute's.", "On Ge2 the Co would change the volume by −0.3 Å³, has a moment of 1.86 μB, and has 6 Cu at 2.51 to 2.57 Å and 3 Y at 2.93 to 3.04 Å. On Ge1 it would change the volume by −0.3 Å³, has a moment of 1.56 μB, and has 1 Ge at 2.43 Å, 2 Cu at 2.49 Å and 2 Y at 2.91 Å. On Y2 it would change the volume by −8.6 Å³, ends 0.71 Å off the site, has a moment of 2.10 μB, and has 4 Ge at 2.65 Å, 1 Y at 2.94 Å and 4 Cu at 3.05 Å. On Y1 it would change the volume by −4.8 Å³, ends 0.91 Å off the site, has a moment of 1.84 μB, and has 3 Ge at 2.51 Å, 2 Cu at 2.76 Å and 1 Y at 2.88 Å.", "No site between the atoms was calculated. Each cell was relaxed again after the Co had been pushed 0.3 Å off its place, so that no symmetry could hold it. That lowered the cell's energy by 0.18 eV for the lone Co on Y1, and the results above are for that form. A lower form may still have been missed. Zero-point motion and the entropy of vibrations are left out."]}, "run_times": {"this_property": ["Choice of a supercell: 3 s on 16 vCPUs (AMD EPYC).", "r²SCAN single point, 15 runs: from 55 s (55 atoms, 18 k-points, spin-polarised) to 11 min (55 atoms, 144 k-points, spin-polarised) on 16 vCPUs, summing to 61 min.", "r²SCAN relaxation in a fixed cell, 21 runs (55 atoms, 18 k-points): from 24 s (4 steps) to 6.5 min (spin-polarised, 10 steps) on 16 vCPUs, summing to 47 min.", "Together these used 29 vCPU-hours.", "Its runs, timed or not, include those on the perfect crystal, but not any shared ones behind its elements' energies and its competing phases."]}}